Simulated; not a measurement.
{"formula": "SiTe2", "space_group": "I-42d", "property": "Seebeck coefficient against doping and temperature", "of": {"carriers": "electrons"}, "method": {"name": "Boltzmann equation at a constant relaxation time, on HSE06's bands with spin–orbit coupling, as our own script fitted them to its levels and r²SCAN's", "program": "The DFT code and BoltzTraP2 26.3.1", "known_error": "In our only tests with gaps over 1 eV in r²SCAN, on three oxides and TiCoSb, whose gaps reach 2.2 eV, it fell short of all 14 measured coefficients, typically by a third."}, "notes": ["BoltzTraP2 interpolated the bands from 193 k-points that symmetry leaves distinct, and misses further points near the edges by about 2 meV.", "Each mass is that of one parabolic band with as many electrons and the same conductivity or Seebeck coefficient.", "The values without an axis are for grains of all orientations side by side.", "While one sign of carrier conducts, the coefficient depends on how the relaxation time changes with energy, and not on its length. The second set of values has scattering in proportion to the density of states, which in doped crystals missed measurements by more, nearly always falling short, and sometimes had the wrong sign.", "The highest power factor is sought among the dopings of 10¹⁷ to 10²¹ per cm³ that give the coefficient the carriers' own sign, and leave the Fermi level within 0.5 eV of the gap.", "Doping only moves the Fermi level in the static crystal's bands, which is crude at 10²¹ per cm³. Phonon drag and polarons are left out, and whether the crystal can be so doped or so heated isn't calculated.", "The remaining notes are on the crystal's structure and ground state.", "Without spin–orbit coupling, a narrow gap in r²SCAN+rVV10 of a compound of Sb, Te, Hg or Tl can be too wide as well as too narrow.", "With spin–orbit coupling a gap in r²SCAN+rVV10 is usually too narrow, so it needn't be nearer the real one than the gap without."], "caution": "Some of these results are doubtful; see the notes after them.", "values": {"net_doping_per_cm3": [1e+18, 1e+19, 1e+20, 1e+21], "seebeck_coefficient_microvolt_per_K": {"300 K": [-448, -259, -103, -25], "600 K": [-551, -355, -172, -51], "900 K": [-607, -410, -220, -78]}, "seebeck_coefficient_with_scattering_by_density_of_states_microvolt_per_K": {"300 K": [-365, -187, -69, -2], "600 K": [-484, -290, -121, -6], "900 K": [-542, -345, -160, -15]}, "seebeck_coefficient_by_axis_microvolt_per_K": {"a": {"300 K": [-449, -259, -101, -25], "600 K": [-550, -353, -170, -51], "900 K": [-606, -409, -219, -78]}, "c": {"300 K": [-446, -258, -107, -25], "600 K": [-553, -357, -174, -50], "900 K": [-609, -412, -221, -77]}}, "conductivity_over_relaxation_time_1e18_per_ohm_m_s": {"300 K": [0.057, 0.55, 5.2, 39], "600 K": [0.052, 0.52, 5.0, 38], "900 K": [0.049, 0.49, 4.7, 36]}, "conductivity_over_relaxation_time_by_axis_1e18_per_ohm_m_s": {"a": {"300 K": [0.052, 0.5, 4.7, 35], "600 K": [0.047, 0.47, 4.5, 34], "900 K": [0.044, 0.44, 4.2, 32]}, "c": {"300 K": [0.067, 0.65, 6.2, 48], "600 K": [0.062, 0.62, 6.1, 46], "900 K": [0.059, 0.59, 5.7, 43]}}, "undoped_seebeck_coefficient_microvolt_per_K": {"900 K": -113}, "undoped_seebeck_coefficient_with_scattering_by_density_of_states_microvolt_per_K": {"900 K": 18}, "undoped_seebeck_coefficient_by_axis_microvolt_per_K": {"a": {"900 K": -74}, "c": {"900 K": -177}}, "undoped_conductivity_over_relaxation_time_1e18_per_ohm_m_s": {"900 K": 0.0011}, "undoped_conductivity_over_relaxation_time_by_axis_1e18_per_ohm_m_s": {"a": {"900 K": 0.001}, "c": {"900 K": 0.0013}}, "undoped_carriers_of_each_sign_per_cm3": {"900 K": 1.3e+16}, "fermi_level_above_the_conduction_band_bottom_eV": {"300 K": [-0.07, 0.0, 0.1, 0.4], "600 K": [-0.19, -0.07, 0.08, 0.39], "900 K": [-0.35, -0.17, 0.03, 0.37]}, "conductivity_mass_in_electron_masses": {"300 K": [0.5, 0.51, 0.54, 0.72], "600 K": [0.54, 0.54, 0.56, 0.74], "900 K": [0.58, 0.58, 0.6, 0.79]}, "seebeck_mass_in_electron_masses": {"300 K": [0.7, 0.73, 0.81, 0.84], "600 K": [0.78, 0.79, 0.8, 0.86], "900 K": [0.81, 0.81, 0.82, 0.9]}, "highest_power_factor_over_relaxation_time_1e10_W_per_m_K2_s": {"300 K": 5.7, "600 K": 15, "900 K": 26}, "doping_at_that_power_factor_per_cm3": {"300 K": 7e+19, "600 K": 2e+20, "900 K": 3e+20}, "seebeck_coefficient_at_that_power_factor_microvolt_per_K": {"300 K": -124, "600 K": -140, "900 K": -145}, "gap_of_these_bands_eV": 1.35}, "structure": {"cell": {"a": 6.337, "c": 9.912}, "sites": [["Si", "4a", 0, 0, 0], ["Te", "8d", 0.2403, 0.25, 0.125]], "relaxed_in": "r²SCAN+rVV10", "starting_structure": "a calculated one from the Open Quantum Materials Database"}, "ground_state": {"method": "r²SCAN+rVV10", "program": "dft", "energy_above_hull_meV_per_atom": 3, "magnetic_order": "none"}, "notes_on_the_results": {"notes": ["The bands are r²SCAN's, corrected by a fit to HSE06's own levels at 51 k-points. Near the edges the fit misses a point that is left out of it by about 2 meV, on average.", "The bands have a gap of 1.35 eV, against a gap of 1.04 eV in r²SCAN with spin–orbit coupling.", "Within 0.3 eV of their bottom, the conduction bands have minima at a point near k = (0, 0, 0.92) (2 valleys). Here k is in the reciprocal axes of the conventional cell. Valleys with a barrier of under 15 meV between them count as one.", "The undoped values hang on the gap, and the coefficient above all on the assumption that electrons and holes have the same relaxation time. At 900 K the two sets disagree even in its sign, so the bands alone don't settle it. At 900 K they hold only for a perfect crystal, since a real one's defects can outnumber so few carriers. At 300 and 600 K the gap is too wide for the sums to give them."]}, "run_times": {"this_property": ["r²SCAN single point, 2 runs (6 atoms): 6 s (75 k-points) and 10 s (200 k-points) on 4 vCPUs (AMD EPYC).", "r²SCAN single point with band energies, 3 runs (6 atoms, 75 k-points): from 8 s (bands at 19 k-points) to 14 s (bands at 59 k-points) on 4 vCPUs (AMD EPYC), summing to 30 s.", "r²SCAN+SOC single point with band energies, 3 runs (6 atoms, 75 k-points): from 11 s (bands at 27 k-points) to 51 s (bands at 113 k-points) on 16 vCPUs (Intel Xeon), summing to 97 s.", "r²SCAN+SOC single point with band energies, 2 runs (6 atoms, 75 k-points, bands at 6 k-points): 26 to 29 s each on 4 vCPUs (Intel Xeon).", "Gaussian-process model of a hybrid's correction to the bands, 3 runs: 1 s each on 4 vCPUs (AMD EPYC), summing to 3 s.", "HSE06+SOC single point with band energies, 2 runs (6 atoms, 3×3×3 k-mesh, light settings): 99 s (bands at 20 k-points) and 4.3 min (bands at 25 k-points) on 16 vCPUs (Intel Xeon).", "BoltzTraP2, band interpolation and Boltzmann transport (6 atoms, 10 bands, 193 irreducible k-points): 8 s on 4 vCPUs (AMD EPYC).", "BoltzTraP2, band interpolation and search for valleys (6 atoms, 10 bands, 193 irreducible k-points): 6 s on 4 vCPUs (AMD EPYC).", "Together these used 2.2 vCPU-hours."]}}